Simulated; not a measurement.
{"formula": "La5SbTe5", "space_group": "C2/m", "property": "orbital make-up of the electronic states", "method": {"name": "r²SCAN+rVV10, with Löwdin's projections of the states", "program": "our DFT code", "known_error": "In our tests on 61 crystals, our DFT code and VASP agreed within 0.05 eV on a centre and 1 point on a share nine times in ten, but another choice of orbitals often changes a share by 10 to 60% of itself, and typically moves a centre by 0.1 eV, or by 0.3 for an early metal's d and 0.7 for a metal's p."}, "notes": ["Our DFT code projects the states on free atoms' orbitals, made orthogonal by Löwdin's method, and our own script averages over energy, so counts and shares are approximate.", "A shell's centre is the mean energy of the middle 80% of its filled states, over all its element's atoms, and its marks are the means around their 10% and 90% points. Its count includes its share of the bonds, so a formally empty shell has one too.", "Energies are from the Fermi level, and states are counted down to −12 eV, or −17 for La 5d, Sb 5s, Sb 5p, Te 5s and Te 5p. A shell may have gaps between its marks, so its centre is a mean and needn't be a level. Weight in a distant band can pull a mark far out, and the centre too.", "Densities of states are of both spins, and are converged to about 5%, except beside narrow peaks and in dips. Those at the Fermi level are averaged over about 0.1 eV, so beside a steep edge they take in its tail.", "The rest of the states lies in shells that aren't named, such as most elements' outer s, or in no orbital, as between the atoms. Most metals' empty p shells aren't projected on, so their neighbours' counts and shares take in part of that weight.", "The d shell of La is wide enough to take in part of the neighbours' states, so its weight in the filled states and at the Fermi level can be too high.", "The f shell of La is empty in the free atom, so its count is mixed in from other states, and its weight in the filled states and at the Fermi level depends much on the projection.", "These states are calculated without spin–orbit coupling, which would split Sb 5p and Te 5p."], "structure": {"cell": {"a": 14.442, "b": 6.462, "c": 9.118, "beta": 108.35}, "sites": [["La", "2a", 0, 0, 0], ["La", "4i", 0.3365, 0, 0.667], ["La", "4i", 0.3375, 0, 0.1703], ["Sb", "2b", 0, 0.5, 0], ["Te", "2d", 0, 0.5, 0.5], ["Te", "4i", 0.1654, 0, 0.3359], ["Te", "4i", 0.167, 0, 0.8315]], "relaxed_in": "r²SCAN+rVV10", "starting_structure": "a calculated one from the Alexandria database"}, "values": {"filled_shells": {"La 5d": {"electrons_per_atom": 2.0, "centre_eV": null, "lower_mark_eV": null, "upper_mark_eV": -0.5}, "La 4f": {"electrons_per_atom": 0.2, "centre_eV": -2.38, "lower_mark_eV": -4.7, "upper_mark_eV": -0.3}, "Sb 5s": {"electrons_per_atom": 1.5, "centre_eV": -9.34, "lower_mark_eV": -9.5, "upper_mark_eV": -9.1}, "Sb 5p": {"electrons_per_atom": 3.7, "centre_eV": -2.49, "lower_mark_eV": -3.6, "upper_mark_eV": -1.9}, "Te 5s": {"electrons_per_atom": 1.6, "centre_eV": -11.63, "lower_mark_eV": -11.9, "upper_mark_eV": -11.3}, "Te 5p": {"electrons_per_atom": 4.5, "centre_eV": -3.3, "lower_mark_eV": -4.2, "upper_mark_eV": -2.2}}, "states_at_the_fermi_level_per_eV_per_atom": 0.37, "mean_states_per_eV_per_atom_in_ranges_from_the_fermi_level": {"−1.5 to 0 eV": 0.12, "−0.3 to 0 eV": 0.32, "0 to 0.3 eV": 0.45, "0 to 1.5 eV": 2.13}, "shares_at_the_fermi_level_percent": {"La 5d": 76, "La 4f": 12, "Te 5p": 6, "Sb 5p": 2, "the rest": 4}, "states_at_the_fermi_level_per_eV_per_atom_of_its_element": {"La 5d": 0.63, "La 4f": 0.098, "Sb 5s": 0.002, "Sb 5p": 0.067, "Te 5s": 0.001, "Te 5p": 0.05}}, "ground_state": {"method": "r²SCAN+rVV10", "program": "our DFT code", "energy_above_hull_meV_per_atom": 29, "magnetic_order": "none"}, "notes_on_the_results": {"notes": ["Part of La 5d lies far down, among the s bands, which pull its lower mark down to −8.4 eV, and can pull its centre too, which comes out at −3.16 eV, so neither is given as a value.", "Within 1.5 eV of the Fermi level the density of states, per eV and atom and averaged over about 0.1 eV, is highest (13.28) at the upper end of that range. Unaveraged, it is under 0.002, as in a gap or a very light band, from about −1.62 to −0.87 eV."]}, "run_times": {"this_property": ["Our DFT code, r²SCAN+rVV10 single point with density of states (11 atoms, 144 k-points, 968-point k-mesh for the density of states): 73 s on 16 vCPUs (AMD EPYC)."]}}